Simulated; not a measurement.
{"formula": "Ca5LaTe6", "space_group": "C2/m", "property": "Bader charges", "method": {"name": "r²SCAN+rVV10, with Bader's analysis of the density", "program": "our DFT code", "known_error": "In our tests on over 100 crystals, our DFT code's and VASP's mean charges of an element differed by 0.01 e in the median, and by about 0.3 e at most, in perchlorates, where our DFT code's match a calculation with all the electrons."}, "notes": ["A Bader charge is not an oxidation state: in a salt it's usually smaller, and in an alloy it also counts how the atoms share the space.", "Our own script averages the atoms' charges, and gives any maximum of the density on a bond between two like atoms of a non-metal or metalloid to those atoms.", "Electrons between the atoms, as in an electride, count as an atom's unless the density has a maximum there.", "The values leave out spin–orbit coupling."], "structure": {"cell": {"a": 7.792, "b": 13.479, "c": 7.789, "beta": 109.45}, "sites": [["Ca", "2a", 0, 0, 0], ["Ca", "4g", 0, 0.3346, 0], ["Ca", "4h", 0, 0.167, 0.5], ["La", "2d", 0, 0.5, 0.5], ["Te", "4i", 0.2464, 0, 0.7523], ["Te", "8j", 0.2468, 0.1687, 0.2471]], "relaxed_in": "r²SCAN+rVV10", "starting_structure": "a calculated one from the Alexandria database"}, "values": {"mean_charges_e": {"Ca": 1.45, "La": 1.65, "Te": -1.48}, "mean_basin_volumes_Å3": {"Ca": 14.8, "La": 24.0, "Te": 47.9}}, "ground_state": {"method": "r²SCAN+rVV10", "program": "our DFT code", "energy_above_hull_meV_per_atom": 29, "magnetic_order": "none"}, "notes_on_the_results": {"notes": ["The remaining notes are on the crystal's structure and ground state.", "The ground state's Fermi level lies about 0.6 eV above a gap of about 1.6 eV, with 1 electron between them for every 12 atoms."]}, "run_times": {"this_property": ["Our DFT code, r²SCAN+rVV10 single point with Bader charges (12 atoms, 252 k-points): 20 s on 16 vCPUs (AMD EPYC)."]}}